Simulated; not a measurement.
{"formula": "Li2YSc3S6", "space_group": "C2/m", "property": "relaxed structure and formation energy", "method": {"name": "r²SCAN", "program": "dft", "known_error": "On compounds other than oxides and halides in our tests, it missed measured formation enthalpies by 0.06 eV per atom and volumes by 1.6% on average. Its competing phases and elements may have used any of our builds. Put on one zero, their energies agreed within 0.13 meV per atom in nine of ten, but about one magnetic run in fifty ended in another state."}, "notes": ["A learned potential took the relaxation's first steps, and DFT finished it. No distortion of lower symmetry was looked for, except any that an order of spins or orbitals brings, so the crystal may be unstable against one.", "The hull is built from a list of measured and predicted phases of these elements, in the same method. Most of those were relaxed by a learned potential and then loosely by DFT, which in a few left the potential's cell as it was.", "In our tests the cohesive energies of 22 transition metals missed by 0.4 eV per atom on average, and a compound carries its elements' errors in proportion.", "The states at the Fermi level are averaged over about 0.1 eV.", "A label such as Sc1 counts that element's sites, in the structure's order.", "Our list of phases has no other structure of this formula, so none was compared."], "values": {"formation_energy_eV_per_atom": -2.098, "energy_above_hull_meV_per_atom": 6, "cohesive_energy_eV_per_atom": 5.19, "band_gap_eV": 0.0, "states_at_fermi_level_per_eV_per_atom": 0.38, "unenhanced_sommerfeld_coefficient_mJ_per_K2_per_mol_of_atoms": 0.89, "density_g_per_cm3": 3.23, "volume_Å3_per_atom": 18.43, "magnetic_order": "none", "dimensions_of_bonding": 3, "is_polar": false, "nearest_neighbours_Å": {"Sc–S": 2.58, "Li–S": 2.65, "Y–S": 2.7}, "neighbours": {"Li": "6 S (2 at 2.65, 2 at 2.66 and 2 at 2.67 Å) [LiS₆ octahedron, angles 87 to 94°]", "Y": "6 S (4 at 2.70 and 2 at 2.71 Å) [YS₆ octahedron]", "Sc1": "6 S (2 at 2.58 and 4 at 2.63 Å) [ScS₆ octahedron]", "Sc2": "6 S (2 at 2.58 and 4 at 2.63 Å) [ScS₆ octahedron]", "S1": "3 Sc (1 at 2.58 and 2 at 2.63 Å), 2 Li at 2.67 Å and 1 Y at 2.71 Å", "S2": "3 Sc (1 at 2.58 and 2 at 2.63 Å), 2 Li at 2.65 and 2.66 Å and 1 Y at 2.70 Å"}, "shortest_distances_of_other_pairs_Å": {"Li–Y": 3.7, "Sc–Sc": 3.7, "Li–Li": 3.7, "Li–Sc": 3.76, "Y–Sc": 3.77}, "lowest_mixture_of_other_formulas": [{"formula": "Li3Sc5S8", "space_group": "R-3m", "share_of_atoms": 0.667, "formation_energy_eV_per_atom": -2.065, "structure_is_from": "Alexandria"}, {"formula": "LiY3S4", "space_group": "Pm-3m", "share_of_atoms": 0.222, "formation_energy_eV_per_atom": -2.226, "structure_is_from": "Alexandria"}, {"formula": "LiSc3S4", "space_group": "Cmmm", "share_of_atoms": 0.111, "formation_energy_eV_per_atom": -2.091, "structure_is_from": "OQMD"}], "energy_above_that_mixture_meV_per_atom": 6}, "structure": {"cell": {"a": 6.427, "b": 11.116, "c": 6.552, "beta": 109.08}, "sites": [["Li", "4g", 0, 0.3327, 0], ["Y", "2a", 0, 0, 0], ["Sc", "2d", 0, 0.5, 0.5], ["Sc", "4h", 0, 0.1673, 0.5], ["S", "4i", 0.2523, 0, 0.7405], ["S", "8j", 0.2446, 0.3306, 0.7422]], "relaxed_in": "r²SCAN", "before_relaxation": {"source": "a calculated one from the Alexandria database", "space_group": "C2/m", "cell": {"a": 6.431, "b": 11.141, "c": 6.561, "beta": 109.09}, "sites": [["Li", "4g", 0, 0.3325, 0], ["Y", "2a", 0, 0, 0], ["Sc", "2d", 0, 0.5, 0.5], ["Sc", "4h", 0, 0.1665, 0.5], ["S", "4i", 0.2537, 0, 0.7416], ["S", "8j", 0.2442, 0.33, 0.7427]]}}, "notes_on_the_results": {"notes": ["Through its 6 S, Li shares edges with 3 Li, 3 Y and 6 Sc, and corners with 6 Sc. Through its 6 S, Y shares edges with 6 Li and 6 Sc, and corners with 6 Sc. Through its 6 S, each Sc shares edges with 4 Li, 2 Y and 6 Sc, and corners with 4 Li and 2 Y.", "The formation energy is relative to bcc Li, hcp Y (ferromagnetic in r²SCAN, unlike the real metal; the moments lower that metal by about 40 meV per Y atom), hcp Sc (ferromagnetic in r²SCAN, unlike the real metal; the moments lower that metal by about 40 meV per Sc atom) and orthorhombic S₈.", "No lower state came from starting with parallel or opposed spins."]}, "run_times": {"relaxation_and_ground_state": ["The learned potential PET-MAD, first guess at the structure, which DFT may not use (12 atoms): 14 s on 4 vCPUs (Intel Xeon).", "r²SCAN single point, 3 runs (12 atoms): from 5 s (36 k-points, spin-polarised) to 7 s (192 k-points, light settings) on 4 vCPUs (AMD EPYC), summing to 18 s.", "r²SCAN single point, 9 runs: from 6 s (12 atoms, 160 k-points, spin-polarised, light settings) to 36 s (12 atoms, 448 k-points) on 16 vCPUs, summing to 2.1 min.", "r²SCAN relaxation (12 atoms, 192 k-points, 4 steps): 15 s on 16 vCPUs (Intel Xeon).", "r²SCAN single point with band energies (12 atoms, 6×6×6 k-mesh, bands at 282 k-points): 7 s on 16 vCPUs (AMD EPYC).", "Together these used 42 vCPU-minutes."]}}